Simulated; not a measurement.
{"formula": "AlP", "space_group": "F-43m", "property": "a first look at the phonon spectrum and its stability", "method": {"name": "harmonic phonons in a learned potential, starting from the crystal as relaxed in r²SCAN", "program": "the learned potential PET-MAD", "settings": {"potential": "PET-MAD"}, "run_in": "PET-MAD", "by_quantity": ["standard entropy: PET-MAD, harmonic, on a structure that the potential relaxed and DFT didn't, at 298 K", "heat capacity: PET-MAD, harmonic, at constant volume, on a structure that the potential relaxed and DFT didn't, at 298 K", "highest phonon at Γ without LO–TO splitting: PET-MAD, harmonic, on a structure that the potential relaxed and DFT didn't"], "in_general": "The potential, and not DFT, relaxes the crystal. Force constants come from moving each atom in a supercell. A potential has no electric fields or spins, so the LO–TO splitting is missing. In PET-MAD, 14 of 217 non-magnetic crystals known at room temperature have imaginary modes, and nine in ten of the stable ones' entropies lie within 8% of measured ones (CRC Handbook; Robie and Hemingway, 1995). The potential gives the forces, and no DFT is run. Our own scripts relax the crystal, and find the force constants and frequencies at the calculated wavevectors. phonopy interpolates, and the scripts sum over its modes."}, "notes": ["Harmonic phonons in the learned potential PET-MAD, which learned r²SCAN, from moving each atom in a supercell at least 18 Å across. The potential itself relaxed the crystal, to 20.53 Å³ per atom, and every value here is for that structure, which DFT didn't relax. The potential has no electric fields, so a polar insulator's LO–TO splitting is missing, and the top of its spectrum may be too low.", "Dispersion: every mode's frequency in cm⁻¹ along three lines from Γ, in the reciprocal axes of the conventional cell, up to the wave that doubles the primitive cell. A point with * is interpolated."], "structure": {"cell": {"a": 5.479}, "sites": [["Al", "4a", 0, 0, 0], ["P", "4c", 0.25, 0.25, 0.25]], "relaxed_in": "r²SCAN", "starting_structure": "a measured one from the Crystallography Open Database"}, "values": {"has_no_imaginary_phonon_by_a_learned_potential": true, "lowest_optical_phonon_at_Γ_(negative_if_imaginary)_by_a_learned_potential_in_cm⁻¹": 433, "highest_phonon_at_Γ_without_the_LO_shift_by_a_learned_potential_in_cm⁻¹": 433, "lowest_phonon_among_the_waves_that_double_the_cell_(negative_if_imaginary)_by_a_learned_potential_in_cm⁻¹": 108, "most_imaginary_phonon_(negative_or_0_if_there_is_none)_by_a_learned_potential_in_cm⁻¹": 0, "top_of_the_phonon_spectrum_by_a_learned_potential_in_cm⁻¹": 487, "mean_phonon_frequency_by_a_learned_potential_in_cm⁻¹": 304, "ratio_of_the_lowest_phonon_gap's_upper_edge_to_its_lower_(1_if_there_is_no_gap)_by_a_learned_potential": 1, "zero-point_energy_by_a_learned_potential_in_meV_per_atom": 56.5, "vibrational_entropy_at_298_K_by_a_learned_potential_in_J/(K·mol_of_atoms)": 20.6, "harmonic_heat_capacity_at_298_K_by_a_learned_potential_in_J/(K·mol_of_atoms)": 20.5}, "notes_on_the_results": {"notes": ["Stability: no mode is imaginary at the wavevectors that were calculated, and the interpolation finds none between them, though it can miss a weak instability to a uniform strain.", "At Γ the optical modes are at 433 (×3) cm⁻¹. The whole spectrum's top is 487 cm⁻¹.", "On the zone's boundary, where a wave doubles the cell, the lowest mode at each point is 108 cm⁻¹ at L and 152 cm⁻¹ at X. The softest has 52% of its kinetic energy on P and 48% on Al, and moves the atoms mostly across the wavevector.", "The spectrum has no gap wider than 6 cm⁻¹.", "The mean frequency is 304 cm⁻¹. By element it is 307 for Al and 301 for P. At 298 K the root-mean-square displacement along one axis is 0.084 Å for Al and 0.080 Å for P.", "The zero-point energy is 56.5 meV per atom, and the vibrational free energy, with it, is 29 meV per atom at 298 K, −63 at 600 K and −241 at 1000 K. At 298 K the entropy is 20.6 and the heat capacity at constant volume 20.5 J/(K·mol of atoms), which is 82% of 3R. These leave out anharmonicity, thermal expansion and any part of the electrons or spins.", "Along (ζ, 0, 0), ζ = 0: 0 (×3), 433 (×3); ζ = 1/4*: 81 (×2), 104, 431 (×2), 469; ζ = 1/2: 123 (×2), 213, 414 (×2), 475; ζ = 3/4*: 145 (×2), 305, 406 (×2), 438; ζ = 1: 152 (×2), 352, 404 (×2), 410.", "Along (ζ, ζ, 0), ζ = 0: as above; ζ = 1/4: 75, 107, 159, 423, 426, 486; ζ = 1/2: 127, 190, 267, 401, 413, 439; ζ = 3/4: 149, 209, 327, 371, 405, 425; ζ = 1: 152 (×2), 352, 404 (×2), 410.", "Along (ζ, ζ, ζ), ζ = 0: as above; ζ = 1/8*: 58 (×2), 107, 431 (×2), 466; ζ = 1/4*: 90 (×2), 205, 427 (×2), 474; ζ = 3/8*: 103 (×2), 300, 421 (×2), 427; ζ = 1/2: 108 (×2), 344, 402, 419 (×2)."]}, "run_times": {"this_calculation": ["The learned potential PET-MAD, relaxation, and finite-displacement phonons in a supercell (256 atoms, 12 displacements): 20 s on 4 vCPUs (AMD EPYC).", "phonopy, phonon spectrum and thermal properties from given force constants (2 atoms): 1 s on 4 vCPUs (AMD EPYC).", "phonopy, phonon dispersion from given force constants (2 atoms): 1 s on 4 vCPUs (AMD EPYC).", "Together these used 88 vCPU-seconds."]}}